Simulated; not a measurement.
{"film": "amorphous In–Ga–Zn oxide (In:Ga:Zn = 4:1:1)", "defect": "one added H", "method": "Plane-wave PAW DFT in VASP 6.6.1, with the potentials In_d, Ga_d_GW, Zn, O and H, at 450 eV, in a periodic amorphous cell of about 72 metal atoms, made self-consistent at the one k-point (¼, ¼, ¼). Each run begins with a rough one in PBEsol, which in a charged cell gives a BRMIX warning, as it starts from neutral atoms. Every run is a single point at a structure that r²SCAN relaxed in our DFT code, in a cell that a learned potential had quenched. A defect's structure is a minimum from a search about one site. It needn't be the lowest there, nor its charge the stable one. The cell has one defect for about 100 O, and a uniform background cancels any charge. Its O are matched to the perfect film's by the least movement, which also names any vacant site, and a distance from the defect is from the nearest of that site and its H. r²SCAN and LAK are meta-GGAs, and HSE06 is a screened hybrid. A shift is a core electron's binding energy, as XPS sees it, less its element's mean in the perfect cell. An initial-state shift has no hole, and is that of the depth of r²SCAN's 1s level, for the metals too. A shift with the hole comes from the cost in total energy of taking an electron from one atom's O 1s, In 3d, Ga 2p or Zn 2p shell and out of the cell, while the valence electrons relax, without spin, and the atoms and the other core electrons are held. That cost less the 1s level's depth is set against its mean over eight O, or two atoms of that metal, drawn at random from the perfect cell, and the difference is added to the initial-state shift. A defect's cell is aligned with the perfect one on the levels of the half of the atoms that lie furthest from the defect. The atoms described are any hydroxyl's O, the nearest metal to any H on metal and, where electrons are trapped, the nearby metal or pair of metals whose spheres gain most s electrons in r²SCAN. Beside an H, those must also match the metals that hold the electrons in our DFT code. If that leaves no O or no metal, the most changed one is added, which is that within 4 Å whose 1s level the defect moves most, up or down. In, Ga and Zn count as bonded to O within 2.65, 2.35 and 2.5 Å, and to H within 2.45, 2.2 and 2.25, and H to O within 1.3.", "film's_making": "The film is modelled by 7 cubic, periodic and stoichiometric cells of 174 atoms, with no surface and no hydrogen of their own. A learned potential cooled each from a melt, at 10 K/ps from 1,900 to 700 K, at no pressure. 1 more of this film's cells was dropped for beginning to crystallise. r²SCAN relaxed the cells to zero pressure, though a cube keeps a shear stress of about 1 GPa, and aged them: it put a vacancy (neutral, and +2) or a proton at each O, or a hydride beside each metal atom, relaxed, undid that and relaxed again, and kept any form that was over 0.04 eV lower with no O–O or metal–metal bond. A wider search can still find lower ones. A sputtered or ALD film isn't made so, and its structure may differ.", "known_errors": "An initial-state shift can have the wrong sign beside a defect: in our first 450 or so defects, r²SCAN's hole added 0.4 to 1.0 eV at a hydroxyl, and took 0.3 to 1.0 eV from a metal with trapped electrons, 0.2 ± 0.1 from a hydride's metal and 0.1 ± 0.2 from an O beside a vacancy. Beside a charged defect that was alone, with no free carriers, the shifts would be roughly 0.2 eV higher for each positive charge and lower for each negative one, which can be 100% of them, and that isn't added. The few drawn atoms leave the zero of the shifts with a hole unsure by about 0.04 eV, or 8% of a shift of 0.5 eV. In five defects' cells, a cutoff of 600 eV or four k-points moved r²SCAN's shifts by at most 0.01 eV, or 2% of their mean size. Between gases, such shifts were within about 5% of those of PySCF with all electrons, though each metal had only two or three gases. No larger cell was tried, and no second code has repeated a film.", "lab_check": "Against hydroxyls' measured O 1s shifts in eight crystalline hydroxides and oxyhydroxides, r²SCAN's were 14% (0.16 eV) off on average, mostly too small, which passes our bar of 25%. LAK's and HSE06's were 12% off. In amorphous InGaZnO₄, ZnGa₂O₄ and ZnAl₂O₄, seven separations of O 1s from a metal's line, less the same in that metal's own oxide, were 92% (0.23 eV) off in r²SCAN, which misses that bar, though the sources themselves scatter by 0.1 to 0.3 eV. The shifts of metal–metal bonds in GaSe and InSe had the right sign and were 33% too small, but are too few for a test. No shift at a vacancy or a hydride was checked.", "series": "XPS shifts: added H atoms in amorphous In–Ga–Zn oxide (In:Ga:Zn = 4:1:1)", "cell": {"name": "cell 1, site 134", "atoms_with_no_defect": "In48 Ga12 Zn12 O102", "side_Å": 13.16, "film's_density_g/cm³": 6.37}, "charge": "−1", "hydrogen_is": "H on metal", "atoms_within_4_Å_of_the_defect_or_described_below,_by_their_numbers_in_this_cell,_xyz_in_Å": "H 174: 0.00 0.00 0.00; In 11: -0.50 -1.40 -1.05; In 2: -0.42 1.23 1.67; Zn 71: 1.76 0.83 -1.11; O 90: 0.77 2.23 0.02; O 128: -2.28 0.70 0.77; O 131: 0.86 -0.22 -2.44; O 137: 0.95 -2.45 0.06; O 87: -0.67 -0.71 2.50; Zn 61: 2.27 -1.37 0.98; O 123: -2.22 -0.44 -1.91; O 125: 2.96 0.32 0.28; Ga 53: -2.57 1.15 -1.07; O 164: 1.48 1.25 2.51; In 22: -2.42 -1.34 1.66; O 83: -1.84 -2.70 0.15; O 134: -1.37 2.32 -1.88; Ga 54: -0.28 3.48 -0.86; In 8: 2.41 2.62 1.31; In 18: 0.16 1.52 -3.50; O 145: -0.28 -2.92 -2.52", "about_this_form": ["This form is a minimum in r²SCAN, but not in HSE06. Relaxing it in HSE06 in our DFT code led to another structure, with a move of 0.7 Å. All values here, HSE06's included, are at r²SCAN's structure.", "This form came from a search for H on metal, which usually isn't the lowest at this charge: in r²SCAN a hydroxyl beside a metal–metal bond is often lower."], "atoms": [{"line": "O 1s of atom 137", "is": "the most changed O within 4 Å", "neighbours_(and_how_many_O_each_metal_has)": "Zn at 1.94 Å (4 O), In at 2.09 Å (6 O), In at 2.11 Å (5 O)", "from_the_defect_Å": 2.63, "in_the_perfect_film": "Zn at 1.93 Å (4 O), In at 2.08 Å (5 O), In at 2.08 Å (6 O)", "moved_from_there_Å": 0.54, "initial-state_shift_in_r²SCAN_eV": -0.69, "of_which_the_change_from_the_perfect_film_eV": -0.37, "shift_with_the_hole_eV": {"r²SCAN": -0.76, "LAK": -0.77, "HSE06": -0.8}}, {"line": "In 3d of atom 11", "is": "the nearest metal to an H on metal", "neighbours": "O at 2.11, 2.13, 2.15, 2.22 and 2.27 Å; H at 1.82 Å; nearest metal Zn at 3.17 Å", "from_the_defect_Å": 1.82, "in_the_perfect_film": "O at 2.08, 2.12, 2.15, 2.21, 2.22 and 2.30 Å; nearest metal Ga at 3.06 Å", "moved_from_there_Å": 0.19, "initial-state_shift_in_r²SCAN_eV": -0.27, "of_which_the_change_from_the_perfect_film_eV": -0.19, "shift_with_the_hole_eV": {"r²SCAN": -0.42, "LAK": -0.42, "HSE06": -0.45}}], "other_atoms_within_4_Å": {"columns": "the atom (and its neighbours), its distance from the defect in Å, its initial-state shift in r²SCAN, and the change in that from the perfect film, in eV", "rows": ["In 2 (5 O and 1 H, was 5 O) 2.12 -0.15 -0.13", "Zn 71 (4 O and 1 H, was 4 O) 2.24 0.41 0.01", "O 90 (In2GaZn) 2.36 0.14 -0.03", "O 128 (In3Ga) 2.51 0.21 -0.10", "O 131 (In3Zn) 2.60 0.44 -0.22", "O 87 (In2Zn) 2.69 -0.66 -0.06", "Zn 61 (4 O) 2.83 -0.25 0.02", "O 123 (In2Ga) 2.96 0.33 0.07", "O 125 (In2Zn2) 2.99 -0.01 -0.13", "Ga 53 (4 O, was 5 O) 3.01 0.33 0.08", "O 164 (In2Zn) 3.17 -0.93 0.04", "In 22 (5 O) 3.23 0.12 -0.01", "O 83 (In4) 3.27 0.30 -0.09", "O 134 (In2Ga2) 3.29 0.48 0.06", "Ga 54 (5 O) 3.60 -0.06 -0.03", "In 8 (6 O) 3.79 0.01 0.02", "In 18 (6 O) 3.82 0.31 0.01", "O 145 (In3Zn) 3.86 0.12 0.02"]}, "initial-state_shifts_in_r²SCAN_of_the_cell's_102_O": {"mean_change_from_the_perfect_film_of_the_11_within_4_Å_eV": -0.07, "greatest_eV": {"here": 0.92, "at_the_same_sites_in_the_perfect_film": 0.9}, "number_over_+0.8_eV": {"here": 1, "at_the_same_sites_in_the_perfect_film": 1}}, "rough_addition_to_the_shifts_beside_the_defect_if_it_were_alone,_with_no_background_or_free_carriers,_as_a_point_charge_in_the_film's_calculated_static_permittivity_eV": -0.18, "mean_seconds_for_one_hole_on_16_vCPUs,_with_the_last_two_starting_from_r²SCAN's_orbitals": {"the start in PBEsol": 368, "r²SCAN": 484, "LAK": 608, "HSE06": 3432}, "run_times": ["r²SCAN ground state, with core levels and field gradients, in VASP, 2 runs (174 to 175 atoms): 475 to 839 s each on 16 vCPUs (AMD EPYC, Intel Xeon).", "single points with a core hole in r²SCAN, then LAK, then HSE06, in VASP, 2 runs (175 atoms): 4,885 to 4,900 s each on 16 vCPUs (AMD EPYC).", "LAK ground state, with core levels and field gradients, in VASP (175 atoms): 857 s on 16 vCPUs (Intel Xeon).", "HSE06 ground state, with core levels and field gradients, in VASP (175 atoms): 4,270 s on 16 vCPUs (Intel Xeon)."]}